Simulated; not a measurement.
{"material": "amorphous Al₆₁Ti₃₉ oxide", "nominal_atomic_percent": {"Al": 22.63, "O": 62.89, "Ti": 14.47}, "how_its_cells_were_made": "The learned potential PET-MAD-S 1.6 cooled 6 melts of about 97 atoms (starting temperature 3000 to 3500 K) at 65 to 78 K/ps, with its pressure corrected to DFT's, to 45% of their starting temperature, and then to 300 K in a few ps. VASP, in r²SCAN+rVV10 without spin, then relaxed each glass's atoms and volume at 0 K. Springs kept the hot anions from pairing. So fast a quench leaves more disorder than a real glass has, and the composition may really crystallise or unmix.", "cells": 6, "density": {"method": "The volume that VASP's r²SCAN+rVV10 gave after the learned potential's quench.", "known_error": "It was 4% from the measured density (root mean square) in 45 oxide glasses and dense films.", "g_per_cm3": 3.57}, "thermal_conductivity": {"method": "Calculated by the harmonic theory of Allen and Feldman, in r²SCAN+rVV10 without spin, by our plane-wave PAW DFT code. That relaxed each cell's atoms again at its volume, to 0.003 eV/Å, and found its force constants by perturbation theory, at 500 eV and Γ. They were interpolated to 4×4×4 wavevectors, with the long-ranged forces of the Born charges. A mode's diffusivity sums its couplings to the others by the heat flux, and we gave that sum's delta function a Gaussian's standard deviation of 1.4 to 1.5 meV, which is four spacings of the lower half of the modes. The modes have Bose–Einstein statistics, and the structure is frozen at every temperature. Anharmonicity, the long free paths of sound waves, any electrons' heat and a film's interfaces are left out.", "known_error": "It usually reads low, and it failed its check on films. For about 55 bulk oxide glasses at room temperature, it gave a median 0.8 of the measured value, and 0.65 to 1.1 for eight in ten. About a quarter of those were measured as diffusivities, which we multiplied by our own heat capacities. For 19 oxide and nitride films the median was 0.8 too, but that range was 0.5 to 1.6, and it predicted the changes between one laboratory's films no better than assuming none. In–Zn and In–Ga–Zn oxides read 0.45 to 0.75, and no oxide of Hf or Zr could be checked. Other temperatures are nearly unchecked, and the cold values can be much lower still, as Si₃N₄'s was at 100 K.", "numerical_tests": "In tests on three to fourteen oxide cells each, other k-points, a higher cutoff or HSE06 moved the value at 300 K by under 2%. Twice the atoms moved Al₂O₃'s by 2%, and SiO₂'s by −1 ± 8%. VASP's force constants, with our own sum, agreed within 3% in two cells.", "cautions": ["Some of these results are doubtful; see the notes after them."], "at_300_k_w_per_m_k": 1.41, "its_standard_error_over_the_cells": 0.03, "by_cell_at_300_k_w_per_m_k": {"1": 1.31, "2": 1.37, "3": 1.44, "4": 1.42, "5": 1.49, "6": 1.43}, "thermal_diffusivity_at_300_k_mm2_per_s": 0.54, "by_temperature_w_per_m_k": {"100 K": 0.55, "150 K": 0.864, "200 K": 1.1, "250 K": 1.28, "300 K": 1.41, "400 K": 1.57, "500 K": 1.66, "600 K": 1.72}, "notes_on_the_results": {"cautions": ["In cell 4, some interpolated modes away from Γ are imaginary, and are left out.", "In cell 5, halving or doubling the Gaussian changes the value at 100 K by 12%."]}}, "minimum_thermal_conductivity": {"method": "Cahill and Pohl's formula, for comparison, with the speeds of sound from Voigt's averages of VASP's r²SCAN+rVV10 elastic constants. For those a learned potential proposed how the ions follow a strain.", "known_error": "For about 75 oxides and nitrides, the value at 300 K was a median 1.0 times the measured one, and 0.7 to 1.6 for eight in ten. Such cells' Young's moduli average about a fifth under the measured ones, so the speeds are probably a tenth low.", "longitudinal_and_transverse_speeds_km_per_s": [7.56, 4.08], "at_300_k_w_per_m_k": 1.4, "at_high_temperature_w_per_m_k": 1.8}, "thermodynamics": {"method": "Our harmonic sums over the same r²SCAN+rVV10 modes of our DFT code, at constant volume.", "known_error": "They weren't checked against measurements. They leave out anharmonicity, expansion, the glass transition and the configurational entropy.", "heat_capacity_j_per_g_k": {"100 K": 0.222, "150 K": 0.387, "200 K": 0.529, "250 K": 0.643, "300 K": 0.73, "400 K": 0.848, "500 K": 0.918, "600 K": 0.962}, "vibrational_entropy_at_300_k_j_per_k_and_mole_of_atoms": 14.4, "zero_point_energy_mev_per_atom": 84.5}, "vibrations": {"method": "Our sums over the same harmonic r²SCAN+rVV10 modes and Allen–Feldman diffusivities of our DFT code, with the cells pooled. A participation ratio is 1 where all atoms share a mode's energy equally.", "known_error": "They weren't checked against measurements. In four cells of various glasses, VASP's wavenumbers agreed within about 5 cm⁻¹ (root mean square). So small a cell describes the lowest band poorly, and overstates a localised mode's participation ratio.", "columns": ["per cent of the modes", "their mean diffusivity in mm²/s", "per cent of the conductivity at 300 K", "their mean participation ratio at Γ", "per cent of the infrared intensity at Γ, by the Born charges of every cell"], "by_wavenumber_per_cm": {"0 to 100": [2.7, 1.25, 9.1, 0.34, 0.7], "100 to 200": [12.0, 0.68, 21.3, 0.44, 3.2], "200 to 300": [16.0, 0.593, 23.0, 0.49, 8.7], "300 to 400": [15.5, 0.555, 18.8, 0.49, 14.7], "400 to 500": [13.5, 0.462, 11.8, 0.46, 17.6], "500 to 600": [12.6, 0.383, 7.7, 0.43, 19.6], "600 to 700": [10.0, 0.312, 4.0, 0.36, 16.2], "700 to 800": [8.4, 0.289, 2.5, 0.3, 10.4], "800 to 900": [6.6, 0.272, 1.4, 0.23, 5.9], "900 to 1000": [2.6, 0.226, 0.4, 0.1, 2.6], "1000 to 1100": [0.3, 0.092, 0.0, 0.02, 0.3]}}, "dielectric_response": {"method": "Perturbation theory in r²SCAN+rVV10 by our DFT code, on a shifted 2×2×2 mesh, with the ions' part from the harmonic modes at Γ. One soft mode can dominate that part in a cell, so these are medians over every cell.", "known_error": "These weren't themselves checked against measurements. In 356 oxide cells both constants were a median 2% above those of a method in VASP, whose static constant erred by about 25% against measured oxides. That one was 1.6 to 1.8 times too high for five of nine films with much La or Zr, and only 0.4 to 0.6 of the four highest measured constants, those of Nb₂O₅, SrTa₂O₆, LaLuO₃ and a bismuth borate.", "electronic_dielectric_constant": 3.94, "static_dielectric_constant": 17.1, "mean_born_charges_e": {"Al": 3.08, "O": -2.17, "Ti": 4.62}}, "run_times": ["r²SCAN+rVV10 relaxation, perturbation theory with a field and Allen–Feldman sums in our DFT code, 6 runs (97 atoms): 343 to 424 s each on 16 vCPUs (AMD EPYC)."]}